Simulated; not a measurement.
{"formula": "MnPd4Pt", "space_group": "P2/m", "property": "relaxed structure and formation energy", "method": {"name": "r²SCAN", "program": "dft", "known_error": "On magnetic metals in our tests, it missed measured formation enthalpies by 0.08 eV per atom and volumes by 2% on average. Its competing phases and elements may have used any of our builds. Put on one zero, their energies agreed within 0.13 meV per atom in nine of ten, but about one magnetic run in fifty ended in another state."}, "notes": ["A learned potential took the relaxation's first steps, and DFT finished it. No distortion of lower symmetry was looked for, except any that an order of spins or orbitals brings, so the crystal may be unstable against one.", "The values with spin–orbit coupling rest on a further run, with no atom moved and the spins started along c. All the others leave it out.", "The hull is built from a list of measured and predicted phases of these elements, in the same method. Most of those were relaxed by a learned potential and then loosely by DFT, which in a few left the potential's cell as it was.", "In our tests the cohesive energies of 22 transition metals missed by 0.4 eV per atom on average, and a compound carries its elements' errors in proportion.", "The states at the Fermi level are averaged over about 0.1 eV.", "A label such as Pd1 counts that element's sites, in the structure's order.", "The formation energy is relative to antiferromagnetic δ-Mn (lower in r²SCAN than its usual form), fcc Pd (ferromagnetic in r²SCAN, unlike the real metal; the moments lower that metal by about 10 meV per Pd atom) and fcc Pt.", "r²SCAN can give a metal moments that are too large, or that the real one lacks, and can choose the wrong order."], "structure": {"cell": {"a": 4.766, "b": 2.792, "c": 6.724, "beta": 90.09}, "sites": [["Mn", "1a", 0, 0, 0], ["Pd", "2m", 0.3321, 0, 0.671], ["Pd", "2n", 0.1651, 0.5, 0.3304], ["Pt", "1e", 0.5, 0.5, 0]], "relaxed_in": "r²SCAN", "before_relaxation": {"source": "a calculated one from the Alexandria database", "space_group": "P2/m", "cell": {"a": 4.792, "b": 2.83, "c": 6.762, "beta": 90.7}, "sites": [["Mn", "1a", 0, 0, 0], ["Pd", "2m", 0.3315, 0, 0.6716], ["Pd", "2n", 0.1648, 0.5, 0.3287], ["Pt", "1e", 0.5, 0.5, 0]]}}, "values": {"formation_energy_eV_per_atom": -0.267, "energy_above_hull_meV_per_atom": 28, "cohesive_energy_eV_per_atom": 4.49, "band_gap_eV": 0.0, "states_at_fermi_level_per_eV_per_atom": 1.14, "unenhanced_sommerfeld_coefficient_mJ_per_K2_per_mol_of_atoms": 2.69, "density_g_per_cm3": 12.54, "volume_Å3_per_atom": 14.91, "magnetic_order": "antiferromagnetic", "kind_of_order_is_decided_in_this_method": true, "net_moment_μB_per_formula_unit": 0.0, "formation_energy_with_spin_orbit_eV_per_atom": -0.263, "band_gap_with_spin_orbit_eV": 0.0, "states_at_fermi_level_with_spin_orbit_per_eV_per_atom": 1.09, "dimensions_of_bonding": 3, "is_polar": false, "nearest_neighbours_Å": {"Mn–Pd": 2.72, "Pd–Pt": 2.73}, "neighbours": {"Mn": "6 Pd (2 at 2.72 and 4 at 2.74 Å), 4 Pt at 2.76 Å and 2 Mn at 2.79 Å [cuboctahedron]", "Pd1": "1 Mn at 2.72 Å, 2 Pt at 2.73 Å and 9 Pd at 2.75 to 2.80 Å [cuboctahedron]", "Pd2": "1 Pt at 2.74 Å, 2 Mn at 2.74 Å and 9 Pd at 2.75 to 2.80 Å [cuboctahedron]", "Pt": "6 Pd (4 at 2.73 and 2 at 2.74 Å), 4 Mn at 2.76 Å and 2 Pt at 2.79 Å [cuboctahedron]"}, "lowest_mixture_of_other_formulas": [{"formula": "MnPd5", "space_group": "Cmmm", "share_of_atoms": 0.5, "formation_energy_eV_per_atom": -0.261, "structure_is_by_analogy": true}, {"formula": "MnPd6Pt", "space_group": "Fm-3m", "share_of_atoms": 0.333, "formation_energy_eV_per_atom": -0.22, "structure_is_by_analogy": true}, {"formula": "MnPt3", "space_group": "Pm-3m", "share_of_atoms": 0.167, "formation_energy_eV_per_atom": -0.515, "structure_is_from": "the Materials Project"}], "energy_above_that_mixture_meV_per_atom": 23}, "notes_on_the_results": {"notes": ["The crystal lies 28 meV per atom above another structure of this formula, one built by analogy with a form of MgPd₄Pt, in space group Cmmm. That structure has a formation energy of −0.294 eV per atom and 14.9 Å³ per atom, and is listed with 6 atoms in its primitive cell. On its own mesh of k-points, that structure's gap is zero in r²SCAN."]}, "run_times": {"relaxation_and_ground_state": ["The learned potential PET-OMat, first guess at the structure, which DFT may not use (6 atoms): 10 s on 4 vCPUs (AMD EPYC).", "r²SCAN single point, 6 runs (6 atoms, spin-polarised): from 8 s (96 k-points) to 44 s (504 k-points, light settings) on 4 vCPUs (Intel Xeon), summing to 3.2 min.", "r²SCAN single point, 11 runs (spin-polarised): from 7 s (12 atoms, 240 k-points, light settings) to 55 s (12 atoms, 480 k-points) on 16 vCPUs, summing to 3.6 min.", "r²SCAN relaxation, 2 runs (spin-polarised): 17 s (6 atoms, 440 k-points, 5 steps) and 25 s (12 atoms, 240 k-points, 6 steps) on 16 vCPUs.", "r²SCAN single point with band energies (12 atoms, 480 k-points, bands at 344 k-points, spin-polarised): 48 s on 16 vCPUs (Intel Xeon).", "r²SCAN single point with density of states (12 atoms, 108 k-points, 864-point k-mesh for the density of states, spin-polarised): 11 s on 16 vCPUs (AMD EPYC).", "r²SCAN+SOC single point with density of states (12 atoms, 108 k-points, 864-point k-mesh for the density of states): 2.3 min on 16 vCPUs (Intel Xeon).", "Together these used 2.3 vCPU-hours."]}}